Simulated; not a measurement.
{"formula": "Bi2Te3", "space_group": "R-3m", "property": "sound speeds, the Debye temperature, and rough estimates of the thermal conductivity", "method": {"name": "Christoffel's equation for sound, starting from the crystal as relaxed in vdW-DF2", "program": "VASP 6.6.1", "run_in": "vdW-DF2", "by_quantity": ["Debye temperature, longitudinal speed of sound, transverse speed of sound: vdW-DF2, from the elastic constants"], "in_general": "The elastic constants, from strained cells in the ground state's own method, give the speeds and the Debye temperature. Cahill's model gives the conductivity of a glass, and Slack's formula a rough one for the crystal, with no scattering calculated and the anharmonicity guessed from Poisson's ratio. In our test on 51 measured crystals, with r²SCAN's elastic constants, Slack's was typically off by a factor of 2.6, either way. The ground state's own program gives the stresses. Our own scripts fit the elastic constants to them, and apply the published formulas."}, "values": {"longitudinal_sound_speed_of_a_polycrystal_in_km/s": 2.39, "shear_sound_speed_of_a_polycrystal_in_km/s": 1.37, "Debye_mean_of_the_sound_speeds_in_km/s": 1.47, "highest_sound_speed_in_any_direction_in_km/s": 2.89, "lowest_sound_speed_in_any_direction_in_km/s": 1.11, "acoustic_impedance_of_a_polycrystal_in_MRayl": 15.7, "Debye_temperature_from_the_elastic_constants_in_K": 127, "least_lattice_thermal_conductivity_at_300_K_by_Cahill's_model_in_W/(m_K)": 0.24, "lattice_thermal_conductivity_at_300_K_by_Slack's_formula_in_W/(m_K)": 1.8}, "structure": {"cell": {"a": 4.615, "c": 32.841}, "sites": [["Bi", "6c", 0, 0, 0.3984], ["Te", "3a", 0, 0, 0], ["Te", "6c", 0, 0, 0.2153]], "relaxed_in": "vdW-DF2", "starting_structure": "a measured one from the Crystallography Open Database"}, "notes_on_the_results": {"notes": ["Sound, from the elastic constants by VASP's vdW-DF2: in a polycrystal 2.39 km/s lengthwise and 1.37 in shear, from a bulk modulus of 21.1 GPa, a shear modulus of 12.4 GPa and a density of 6.59 g/cm³. Its acoustic impedance is 15.7 MRayl.", "The three waves' speeds in km/s are 2.81, 1.82 and 1.11 along a; 1.83, 1.30 and 1.30 along c. Over all directions they range from 1.11 to 2.89.", "Debye temperature: 127 K, from a mean speed of 1.47 km/s, which is over the single crystal's directions and weights the slowest waves most.", "Cahill's model gives 0.24 W/(m K) at 300 K for the conductivity that its lattice would have as a glass, which is roughly the least that it could have.", "Slack's formula gives 1.8 W/(m K) at 300 K, for 5 atoms in the primitive cell and a Grüneisen parameter of 1.52, which is only guessed from Poisson's ratio, 0.25. No scattering of phonons was calculated."]}, "run_times": {"this_calculation": ["The learned potential PET-OMat, finite-difference Hessian to precondition DFT's relaxation, 5 runs (5 atoms): 8 to 12 s each on 4 vCPUs (AMD EPYC), summing to 55 s.", "VASP, vdW-DF2 relaxation in a fixed cell for the elastic constants, 5 runs (5 atoms, 15×15×15 k-mesh): from 9.8 min (3 steps) to 61 min (5 steps) on 16 vCPUs (AMD EPYC), summing to 3.7 h.", "VASP, vdW-DF2 single point for the elastic constants (5 atoms, 15×15×15 k-mesh): 4.8 min on 16 vCPUs (AMD EPYC).", "Together these used 60 vCPU-hours."]}}